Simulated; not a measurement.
{"formula": "UO3", "space_group": "P2_1/m", "property": "relaxed structure and ground state", "method": {"name": "optB86b-vdW", "program": "VASP 6.6.1", "in_general": "The crystal is relaxed with density functional theory in VASP, a plane-wave PAW code, using optB86b-vdW, a nonlocal van der Waals functional, with spin. DFT starts from a learned potential's guess (PET-MAD or PET-OMat) where that lies near the starting structure, and from the starting structure too where the guess goes far. A few collinear magnetic orders are tried wherever a moment survives, and the relaxation keeps the starting symmetry unless such an order lowers it. All this is at 0 K, for perfectly ordered crystals, without zero-point energy, spin–orbit coupling or a Hubbard U. VASP gives the energies, forces and stresses, and our own optimiser moves the atoms and the cell, with the stress corrected for the finite cutoff."}, "notes": ["Uranium has no stable isotope, so this crystal is radioactive."], "values": {"volume_Å3_per_atom": 15.25, "density_g_per_cm3": 7.78, "formation_energy_eV_per_atom": -3.063, "band_gap_eV": 1.42, "least_direct_gap_eV": 1.42, "magnetic_order": "none"}, "structure": {"cell": {"a": 4.077, "b": 14.213, "c": 10.566, "beta": 94.66}, "sites": [["U", "2a", 0, 0, 0], ["U", "2e", 0.0852, 0.25, 0.315], ["U", "2e", 0.1888, 0.25, 0.8024], ["U", "4f", 0.4249, 0.5204, 0.6932], ["O", "2d", 0.5, 0, 0.5], ["O", "2e", 0.0507, 0.25, 0.1444], ["O", "2e", 0.1329, 0.25, 0.4852], ["O", "2e", 0.5241, 0.25, 0.9242], ["O", "2e", 0.8111, 0.25, 0.6999], ["O", "4f", 0.0096, 0.6162, 0.0778], ["O", "4f", 0.068, 0.0519, 0.266], ["O", "4f", 0.3507, 0.1147, 0.7105], ["O", "4f", 0.4158, 0.6616, 0.6727], ["O", "4f", 0.4696, 0.5308, 0.894]], "relaxed_in": "optB86b-vdW", "starting_structure": "a calculated one from the Materials Project", "before_relaxation": {"space_group": "P2_1", "cell": {"a": 4.075, "b": 14.51, "c": 10.486, "beta": 97.48}, "sites": [["U", "2a", 0.0026, 0, 0.0014], ["U", "2a", 0.1602, 0.2358, 0.343], ["U", "2a", 0.2017, 0.252, 0.8015], ["U", "2a", 0.3447, 0.516, 0.6656], ["U", "2a", 0.3854, 0.9759, 0.6992], ["O", "2a", 0.0043, 0.3843, 0.9243], ["O", "2a", 0.0177, 0.1187, 0.939], ["O", "2a", 0.0927, 0.455, 0.2278], ["O", "2a", 0.0971, 0.2404, 0.1706], ["O", "2a", 0.1527, 0.0534, 0.3279], ["O", "2a", 0.1982, 0.7441, 0.2976], ["O", "2a", 0.2248, 0.2359, 0.516], ["O", "2a", 0.2964, 0.496, 0.472], ["O", "2a", 0.3094, 0.3791, 0.7009], ["O", "2a", 0.3385, 0.6628, 0.6505], ["O", "2a", 0.3519, 0.1046, 0.7177], ["O", "2a", 0.3561, 0.8448, 0.6577], ["O", "2a", 0.4229, 0.5304, 0.8604], ["O", "2a", 0.4525, 0.7546, 0.0733], ["O", "2a", 0.4613, 0.9755, 0.9102]]}}, "notes_on_the_results": {"notes": ["Relaxed UO₃: space group P2_1/m, 40 atoms in the primitive cell, 15.25 Å³ per atom, 7.78 g/cm³", "The crystal began in space group P2_1 with 40 atoms in the primitive cell, and ended within 0.03 Å of this higher symmetry.", "Neighbours: U1 and U2 have 8 O (2 at 1.79 to 1.84, 4 at 2.34 to 2.41 and 2 at 2.86 to 2.90 Å, the nearest two 178 to 180° apart). U3 has 7 O (2 at 1.80 to 1.81, 4 at 2.28 to 2.46 and 1 at 2.84 Å, the nearest two 171° apart) [1 more O at 3.09 Å]. U4 has 6 O at 1.95 to 2.14 Å. O1 has 2 U at 2.11 Å (180° apart). O2, O3 and O4 have 1 U at 1.79 to 1.80 Å. O5 has 2 U at 1.81 and 2.84 Å (121° apart). O6 and O8 have 2 U (1 at 1.84 to 1.95 and 1 at 2.28 to 2.46 Å) (157 to 158° apart). O7 has 4 U (2 at 2.13 to 2.14 and 2 at 2.86 to 2.90 Å, the nearest two 146° apart). O9 has 3 U (1 at 2.02, 1 at 2.39 and 1 at 2.41 Å). O10 has 3 U (1 at 2.12, 1 at 2.34 and 1 at 2.39 Å). The shortest U–U distance is 3.81 Å.", "DFT ends in this structure both from the starting structure and from a learned potential's guess.", "Formation energy: −3.063 eV per atom, from α-U (space group Cmcm) and O₂ molecules.", "Magnetism: no moments survive from a start with parallel spins.", "Band gap (optB86b-vdW): 1.42 eV, direct, at Γ. The conduction bands are as low at the zone-boundary point k = (0, 0, 0.5), to within 0.01 eV. Spin–orbit coupling, which is left out, may narrow this gap, as it does those of UO₃'s forms by 0.4 to 1.0 eV (Wei et al., 2025). Here k is in the reciprocal axes of the conventional cell."]}, "run_times": {"this_calculation": ["The learned potential PET-OMat, first guess at the structure, which DFT may not use (40 atoms): 12 s on 4 vCPUs (Intel Xeon).", "VASP, optB86b-vdW single point, 2 runs (40 atoms, 8 k-points, spin-polarised, light settings): 4.7 to 6.4 min each on 32 vCPUs (AMD EPYC).", "The learned potential PET-OMat, finite-difference Hessian to precondition DFT's relaxation, 4 runs (40 atoms): 18 to 23 s each on 4 vCPUs, summing to 79 s.", "VASP, optB86b-vdW relaxation, 4 runs (40 atoms): from 9.8 min (8 k-points, 3 steps) to 42 min (8 k-points, 16 steps) on 32 vCPUs, summing to 1.9 h.", "VASP, optB86b-vdW single point with band energies (40 atoms, 16 k-points, bands at 55 k-points): 24 min on 32 vCPUs (AMD EPYC).", "Together these used 80 vCPU-hours."]}}